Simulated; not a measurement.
{"formula": "La8PdGe2", "space_group": "C2/m", "property": "electric field gradients and quadrupole couplings", "method": {"name": "r²SCAN", "program": "our DFT code", "known_error": "These runs use our DFT code's usual PAW data, as the ground state did."}, "notes": ["The gradients are for atoms at rest. Vzz is the tensor's principal value of largest size. A coupling is the size of eQVzz/h, for the isotope's tabulated quadrupole moment Q (Stone, IAEA, INDC(NDS)-0833, 2021). A site's number counts its element's sites in the structure's order.", "The gradients are those of the magnetic state, whose order, uneven filling of the orbitals or slight distortion can give a site a gradient or an asymmetry that the structure's symmetry forbids. Where it makes a site's atoms differ, the largest is given. An NQR line leaves out the hyperfine field of that order, which would split it."], "caution": "Some of these results are doubtful; see the notes after them.", "values": {"sites": {"La1": {"Vzz_1e21_V_per_m2": 7.99, "asymmetry": 0.65, "Vzz_axis": "towards a neighbouring La", "isotope": "139La", "quadrupole_coupling_size_MHz": 39.8, "highest_NQR_line_MHz": 8.15}, "La2": {"Vzz_1e21_V_per_m2": -9.93, "asymmetry": 0.14, "Vzz_axis": "at 13° to its shortest bond (to Pd)", "isotope": "139La", "quadrupole_coupling_size_MHz": 49.5, "highest_NQR_line_MHz": 10.6}, "La3": {"Vzz_1e21_V_per_m2": 13.4, "asymmetry": 1.0, "isotope": "139La", "quadrupole_coupling_size_MHz": 66.9, "highest_NQR_line_MHz": 12.8}, "La4": {"Vzz_1e21_V_per_m2": -11.9, "asymmetry": 0.72, "Vzz_axis": "at 63° to its shortest bond (to Pd)", "isotope": "139La", "quadrupole_coupling_size_MHz": 59.5, "highest_NQR_line_MHz": 12.1}, "Pd": {"Vzz_1e21_V_per_m2": -7.28, "asymmetry": 0.55, "isotope": "105Pd", "quadrupole_coupling_size_MHz": 116, "highest_NQR_line_MHz": 33.1}, "Ge": {"Vzz_1e21_V_per_m2": 2.5, "asymmetry": 0.21, "isotope": "73Ge", "quadrupole_coupling_size_MHz": 11.8, "highest_NQR_line_MHz": 1.97}}}, "structure": {"cell": {"a": 19.21, "b": 4.779, "c": 7.593, "beta": 102.74}, "sites": [["La", "4i", 0.0893, 0, 0.4744], ["La", "4i", 0.1616, 0, 1.0011], ["La", "4i", 0.2868, 0, 0.6565], ["La", "4i", 0.4836, 0, 0.2217], ["Pd", "2a", 0, 0, 0], ["Ge", "4i", 0.3196, 0, 0.2626]], "relaxed_in": "r²SCAN", "starting_structure": "a calculated one from the Alexandria database"}, "ground_state": {"method": "r²SCAN", "program": "our DFT code", "energy_above_hull_meV_per_atom": 78, "magnetic_order": "antiferromagnetic", "kind_of_order_is_decided_in_this_method": false}, "notes_on_the_results": {"notes": ["The gradient at Pd is what is left of large parts that cancel. In our repeats of gradients over 0.3 × 10²¹ V/m² that passed our other checks, our DFT code's and VASP's sizes differed by over a quarter at 3 of 36 sites of Pd.", "At Pd and Ge, a coarser mesh of k-points may change the gradient by up to a quarter, or by 0.04 × 10²¹ V/m² where it is small.", "Where the asymmetry is near 1, Vzz's sign and axis say little.", "The remaining notes are on the crystal's structure and ground state.", "The magnetic order is undecided, since the lowest states are too close to rank with confidence. DFT often gives a metal weak moments that the real one lacks, so this one's may not be real."]}, "run_times": {"this_property": ["Our DFT code, r²SCAN single point with electric field gradients (22 atoms, 294 k-points, spin-polarised): 13 min on 16 vCPUs (Intel Xeon).", "Our DFT code, r²SCAN single point with electric field gradients on a coarser k-mesh as a check (22 atoms, 140 k-points, spin-polarised): 9.5 min on 16 vCPUs (Intel Xeon).", "Together these used 6.1 vCPU-hours."]}}